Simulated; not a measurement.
{"material": "amorphous Si₅₁H₄₉ at 1.983 g/cm³", "nominal_atomic_percent": {"H": 49.0, "Si": 51.0}, "how_its_cells_were_made": "Learned potentials (NEPs) cooled 6 melts of about 151 atoms (starting temperature 1900 to 2100 K) at 4.2 to 4.6 K/ps, at the stated density. Of several coolings of each, the amorphous one of lowest energy was annealed by the learned potential PET-MAD. The amorphous ones were 6 from NEP89. VASP, in r²SCAN+rVV10 without spin, then relaxed each glass's atoms at 0 K. Springs hindered gas molecules from forming while it was hot. The density is an input. So fast a quench leaves far more dangling bonds than a real film has, and the composition may really crystallise or unmix.", "cell": "Number 3 of 6. One cell's values scatter about the glass's.", "atoms_in_the_cell": {"H": 74, "Si": 77}, "structure": {"method": "A learned potential's quench, last relaxed in r²SCAN+rVV10 by our DFT code.", "cubic_cell_side_angstrom": 12.327, "positions_angstrom": {"H": [[7.16, 1.07, 2.63], [4.12, 3.09, 5.93], [9.61, 8.62, 11.68], [6.94, 5.19, 11.27], [6.12, 6.53, 7.2], [0.83, 2.13, 0.79], [2.25, 10.92, 0.9], [8.88, 1.58, 12.3], [0.34, 11.94, 9.51], [7.15, 3.58, 9.35], [9.64, 4.21, 9.63], [6.57, 8.74, 7.54], [1.55, 10.95, 4.84], [6.73, 0.12, 4.21], [6.44, 7.5, 9.82], [10.67, 5.45, 11.37], [8.59, 3.93, 0.35], [6.85, 2.65, 7.13], [1.2, 9.03, 3.66], [8.27, 6.76, 11.22], [11.58, 11.18, 11.87], [10.33, 7.27, 9.63], [6.15, 11.06, 1.76], [5.81, 0.54, 0.71], [5.23, 3.3, 10.78], [9.66, 0.72, 2.43], [4.64, 7.16, 11.01], [4.72, 1.93, 8.25], [4.82, 9.25, 10.19], [12.16, 3.85, 11.95], [7.43, 3.71, 2.45], [4.21, 8.54, 6.79], [6.09, 3.21, 4.34], [11.98, 4.2, 9.51], [7.77, 5.33, 6.34], [4.69, 4.89, 2.33], [7.15, 10.19, 9.41], [8.66, 7.79, 1.33], [5.78, 4.26, 6.43], [3.83, 2.31, 0.5], [6.58, 8.74, 0.98], [0.93, 9.18, 1.71], [7.93, 5.49, 8.57], [0.46, 7.51, 7.04], [5.6, 1.84, 5.55], [9.31, 3.37, 2.15], [9.7, 7.6, 3.52], [0.31, 12.3, 0.22], [8.95, 0.44, 9.38], [3.97, 2.83, 3.0], [3.05, 6.85, 5.58], [6.69, 0.22, 8.66], [9.05, 5.65, 2.27], [6.91, 0.34, 6.57], [0.18, 7.88, 9.49], [11.63, 6.27, 8.26], [11.32, 2.97, 7.33], [9.84, 2.38, 10.41], [5.25, 4.85, 8.7], [6.74, 9.72, 5.22], [6.07, 4.31, 0.94], [6.27, 10.5, 11.76], [5.35, 2.56, 1.97], [4.71, 0.85, 3.29], [7.98, 7.5, 6.4], [8.27, 11.92, 1.4], [4.37, 4.94, 4.66], [5.31, 10.76, 7.97], [4.81, 7.43, 8.92], [7.6, 12.19, 10.87], [9.37, 5.89, 4.66], [11.85, 10.86, 1.9], [7.91, 10.44, 3.53], [3.47, 10.31, 7.94]], "Si": [[4.51, 5.83, 3.47], [11.82, 2.64, 0.44], [10.27, 9.47, 5.57], [10.99, 8.46, 12.21], [1.77, 10.56, 10.55], [1.97, 8.19, 1.32], [12.18, 0.84, 4.33], [6.51, 0.52, 10.11], [3.97, 9.18, 5.48], [3.12, 1.39, 11.91], [1.74, 9.48, 4.95], [5.86, 9.08, 4.2], [11.87, 5.31, 2.07], [2.7, 2.73, 5.68], [10.65, 5.91, 7.2], [2.52, 2.86, 3.31], [6.53, 5.57, 0.31], [6.42, 1.66, 1.49], [12.04, 5.0, 5.57], [3.93, 10.0, 11.11], [9.43, 8.36, 9.13], [4.06, 8.98, 0.87], [10.25, 11.54, 11.3], [10.73, 1.45, 11.14], [5.85, 0.4, 5.35], [11.43, 1.53, 7.73], [5.25, 5.33, 7.29], [7.67, 7.93, 10.53], [4.36, 12.23, 10.6], [9.09, 4.59, 8.3], [8.95, 10.75, 0.77], [10.77, 3.36, 2.35], [0.3, 0.09, 6.44], [2.08, 2.29, 10.01], [7.45, 3.59, 3.92], [7.97, 6.57, 1.8], [3.11, 6.07, 6.85], [8.03, 11.52, 6.71], [5.04, 10.36, 2.44], [0.85, 8.95, 7.01], [1.1, 4.22, 9.17], [0.06, 9.04, 10.45], [0.15, 1.09, 9.7], [11.52, 10.53, 7.19], [2.41, 9.52, 8.62], [3.56, 1.1, 8.71], [9.25, 0.76, 7.97], [9.11, 2.38, 4.97], [7.25, 9.48, 12.21], [8.33, 2.68, 7.17], [1.3, 6.85, 11.9], [10.84, 9.76, 1.8], [1.54, 4.38, 6.86], [4.01, 11.48, 5.68], [9.35, 7.81, 6.89], [7.87, 2.67, 0.03], [0.17, 6.58, 3.91], [3.33, 7.38, 8.73], [1.7, 0.74, 2.88], [11.31, 3.03, 4.56], [9.92, 0.46, 3.88], [4.61, 6.82, 0.13], [6.56, 6.97, 3.66], [10.69, 10.26, 9.37], [10.98, 8.36, 3.69], [3.0, 5.15, 12.29], [3.73, 12.04, 3.45], [1.78, 4.63, 1.91], [1.69, 12.29, 0.71], [2.34, 6.61, 3.0], [7.93, 5.6, 4.9], [6.65, 10.14, 8.01], [2.54, 0.6, 6.7], [6.59, 2.79, 10.46], [11.47, 6.24, 0.02], [2.34, 5.87, 10.16], [8.81, 10.92, 4.61]]}}, "density": {"method": "It's an input.", "g_per_cm3": 1.98}, "pressure": {"method": "The static pressure at that density, in r²SCAN+rVV10 by our DFT code.", "known_error": "It was within 1.5 GPa of VASP's in 19 films. It depends on the quench, and isn't a prediction of a deposited film's stress.", "gpa": 6.3}, "thermal_conductivity": {"method": "Calculated by the harmonic theory of Allen and Feldman, in r²SCAN+rVV10 without spin, by our plane-wave PAW DFT code. That relaxed the cell's atoms again at its volume, to 0.003 eV/Å, and found its force constants by perturbation theory, at 500 eV and the k-point (¼, ¼, ¼). They were interpolated to 4×4×4 wavevectors, with the long-ranged forces of the Born charges. A mode's diffusivity sums its couplings to the others by the heat flux, and we gave that sum's delta function a Gaussian's standard deviation of 1.1 meV, which is four spacings of the lower half of the modes. The modes have Bose–Einstein statistics, and the structure is frozen at every temperature. Anharmonicity, the long free paths of sound waves, any electrons' heat and a film's interfaces are left out.", "known_error": "It failed its check, and can read far too low. For 17 films of silicon nitride, silicon and carbon at room temperature, it gave a median 0.7 of the measured value, and 0.4 to 1.0 for eight in ten. It told them apart no better than one constant does. Hydrogenated silicon came out at a third of the measured value, and a bulk diamond-like carbon at under a tenth. Three carbon films read 0.8 to 1.5 at room temperature, and 0.4 to 0.9 at 100 K.", "at_300_k_w_per_m_k": 0.53, "along_x_y_and_z_at_300_k_w_per_m_k": [0.458, 0.551, 0.579], "by_temperature_w_per_m_k": {"100 K": 0.32, "150 K": 0.402, "200 K": 0.459, "250 K": 0.5, "300 K": 0.53, "400 K": 0.567, "500 K": 0.588, "600 K": 0.601}}, "dielectric_response": {"method": "Perturbation theory in r²SCAN+rVV10 by our DFT code, on a shifted 2×2×2 mesh, with the ions' part from the harmonic modes at Γ. One soft mode can dominate that part in a cell.", "known_error": "These weren't checked against measurements, and defect levels in a quenched cell's gap can inflate them. In 16 cells the electronic constant was a median 7% above that of a method in VASP, and the static one 11%.", "electronic_dielectric_constant": 9.1, "static_dielectric_constant": 11.4, "mean_born_charges_e": {"H": -0.57, "Si": 0.55}}, "run_times": ["r²SCAN+rVV10 relaxation, perturbation theory with a field and Allen–Feldman sums in our DFT code (151 atoms): 2,288 s on 16 vCPUs (AMD EPYC)."]}